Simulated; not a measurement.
{"what": "Modifying a surface, as before an etch: O replaced by S, on bare α-Al₂O₃(0001)", "coverage": "7 exchanges in the cell, which is 5.1 per nm², or 1 for each (1×1) cell of the unreconstructed face", "series": "The coverage changes, through 1, 4, 7, 10 and 14 in the cell.", "method": "Plane-wave PAW DFT in our DFT code, with a smooth cutoff centred on 570 eV, a Γ-centred 2×2 mesh, a dipole correction, and Gaussian smearing of 0.02 eV, extrapolated to zero. Slabs and gases were relaxed in r²SCAN+rVV10. RPBE, rev-vdW-DF2 and HSE06 are single points on the r²SCAN+rVV10 structures and lattice, and of those only rev-vdW-DF2 has dispersion. The cell keeps the untreated lattice, so a modified layer can be strained. Energies have no zero-point, thermal or spin–orbit terms, and none is a barrier. Each slab's energy had a search for lower electronic states, spin-polarised ones included (a lighter one in HSE06). Each gas is the lowest of a few shapes, in each functional's own lowest spin, which needn't be the measured ground state.", "starting_surface": "Al₅₆O₈₄, over 137.0 Å². The slab was cut from the bulk crystal, with 4 Al–O₃–Al layers, of which the lowest is held. Its back is bare and relaxed.", "search": "Basin hopping with short anneals, on the learned potentials PET-MAD-XS and PET-MAD-S (1.6), which have no spin, tried 12,584 structures, with the added atoms on the surface, in its bonds and beneath it. From the lowest, 200 more were tried on another learned potential. The lowest structures at a neighbouring coverage (after a further search) were also tried here, first on a learned potential. The structure shown was missed by this coverage's own search, and found by a further search from a neighbouring coverage's lowest. The surface's own atoms could move, but none was added or lost beyond the exchange, which fixes only the net composition. A structure didn't count if a molecule had come off, if two like added atoms had bonded, if one lay among the held atoms, or if it stood over 6 Å above the starting top. DFT calculated 22 of them and relaxed 10, with PET-MAD-S choosing the optimiser's steps. The lowest in this cell needn't be the real surface's form, nor one that it can reach.", "known_errors": "This surface's values haven't been checked against measurements. On elemental metals, r²SCAN+rVV10 overbound 14 measured adatoms by a mean 12% of their bonds (0.41 eV), and RPBE erred by 5%. Against nine measured enthalpies of reactions among main-group gases, the bare electronic energies were off by a mean 2% (0.16 eV) in r²SCAN+rVV10, 8% in RPBE, 5% in rev-vdW-DF2 and 2% in HSE06. Against four of tungsten's fluorides, which also lack spin–orbit coupling, r²SCAN+rVV10 overbound by a mean 7% (0.9 eV). Removal energies haven't been checked against measurements, and aren't etch rates. They can jump by several eV between coverages, with how well the hole heals. Of about 1,600 whose remaining atoms another calculation also reached, a fifth were over 10% lower with the rest in its lowest known form. RPBE's removal energies can be far below the others'. In one test each on Si, TiN and HfO₂, relaxing the slabs in RPBE at its own volume raised them by 1, 5 and 19% (up to 0.65 eV), which closed under a fifth of that difference. A second search, twice as hard and from another seed, ended over 0.05 eV a cell above or below the first in 3 of 78 plain overlayers, and in 33 of 76 rebuilt layers. Those 33 differed by a median 3% of the mean reaction energy (0.04 eV), and four by over 10%. On the same structures and one k-point, VASP differed from our DFT code by a mean 0.7% in both 173 reaction energies (0.01 eV) and 100 removal energies (0.03 eV). Lower structures can still have been missed. A rebuilt layer's shift of levels depends on the structure that its search ended in, which all the methods share. In 76 such layers a second search moved it by a mean 22% (0.24 eV) in r²SCAN+rVV10, and by up to 2 eV, with a change of sign. It moved 78 plain overlayers' shifts by a mean 4%, and seven of those by 0.05 to 0.5 eV.", "lowest_structure_in_r²SCAN+rVV10": "Back bonds broken in the cell, besides those of the atoms that were exchanged: 4. Added atoms that lie beneath a neighbour: 0. Atoms other than H, N, O, S and halogens that lie over 1.2 Å from the starting places that they best match: 3 Al (up to 6.1 Å; 2 lifted by over 1.5 Å, and at most 2.5). New bonds among the surface's own atoms: 3 Al–O.", "reaction_energies_eV (negative is downhill)": [{"reaction": "O(surface) + H₂S(g) → S(surface) + H₂O(g)", "mean_from_the_starting_surface": {"r²SCAN+rVV10": 0.67, "RPBE": 0.32, "rev-vdW-DF2": 0.56, "HSE06": 0.54}, "methods_on_its_sign": "they agree", "mean_from_4_to_7_in_the_cell": {"r²SCAN+rVV10": 0.61, "RPBE": 0.6, "rev-vdW-DF2": 0.56, "HSE06": 0.57}}, {"reaction": "O(surface) + 1/2 S₂(g) → S(surface) + 1/2 O₂(g)", "mean_from_the_starting_surface": {"r²SCAN+rVV10": 2.34, "RPBE": 1.92, "rev-vdW-DF2": 2.22, "HSE06": 2.21}, "methods_on_its_sign": "they agree"}], "the_modified_layer": {"about": "All in r²SCAN+rVV10, as means over each group. For the surface's own atoms, two numbers are the values before and after the modification. Bonds are judged by distance. A back bond joins two of the starting surface's atoms, other than H and terminal groups, and counts as broken once it's 25% longer or another atom has gone into it. ICOHP (more negative for a stronger covalent bond, and not a bond energy) and the bond order ICOBI come from our DFT code's own, still provisional projection, and compare only between bonds of the same elements. Bader's charges are left out where their basins are in doubt. Löwdin's depend on the projection, and show only trends.", "added_atoms": [{"atoms": "4 S, bonded to 3 Al", "height_over_those_Å": 1.13, "Bader_charge_e": -1.57, "Löwdin_charge_e": -0.33, "S–Al": {"length_Å": 2.349, "range_Å": [2.14, 2.58], "ICOHP_eV": -4.91, "ICOBI": 0.67}}, {"atoms": "3 S, bonded to 2 Al", "height_over_those_Å": 1.06, "Bader_charge_e": -1.53, "Löwdin_charge_e": -0.42, "S–Al": {"length_Å": 2.204, "range_Å": [2.13, 2.27], "ICOHP_eV": -6.76, "ICOBI": 0.96}}], "lowest_and_highest_added_atom_over_the_starting_top_Å": [0.39, 2.63], "mean_distance_to_the_nearest_like_added_atom_Å": {"S": 3.62}, "the_surface's_atoms": [{"atoms": "7 Al, bonded to 1 S of the added atoms", "rise_Å": 0.19, "Bader_charge_e": [2.57, 2.52], "change_of_Löwdin_charge_e": -0.19, "back_bonds_an_atom": {"before": 4.3, "kept": 3.1, "lost_in_the_exchange": 1.1}, "kept_back_bonds": {"to": "O", "length_Å": [1.808, 1.816], "ICOHP_eV": [-5.67, -5.44], "ICOBI": [0.526, 0.511]}}, {"atoms": "1 Al, bonded to 2 S of the added atoms", "rise_Å": 0.7, "Bader_charge_e": [2.55, 2.49], "change_of_Löwdin_charge_e": -0.42, "back_bonds_an_atom": {"before": 3.0, "kept": 2.0, "lost_in_the_exchange": 1.0}, "kept_back_bonds": {"to": "O", "length_Å": [1.687, 1.758], "ICOHP_eV": [-6.94, -5.64], "ICOBI": [0.701, 0.543]}}, {"atoms": "1 Al, bonded to 3 S of the added atoms", "rise_Å": 1.19, "Bader_charge_e": [2.55, 2.45], "change_of_Löwdin_charge_e": -0.51, "back_bonds_an_atom": {"before": 3.0, "kept": 1.0, "broken": 1.0, "lost_in_the_exchange": 1.0, "new": {"O": 1.0}}, "kept_back_bonds": {"to": "O", "length_Å": [1.687, 1.808], "ICOHP_eV": [-6.93, -5.2], "ICOBI": [0.701, 0.479]}}, {"atoms": "2 lifted Al, bonded to 3 S of the added atoms", "rise_Å": 2.18, "Bader_charge_e": [2.57, 2.41], "change_of_Löwdin_charge_e": -0.52, "back_bonds_an_atom": {"before": 4.5, "kept": 0.0, "broken": 1.5, "lost_in_the_exchange": 3.0, "new": {"O": 1.0}}}], "broken_back_bonds_in_the_cell": 4}, "levels_eV": {"about": "The edges are the highest filled and lowest empty levels on the mesh, from the vacuum over the top face. The whole slab's are often states of its untreated back, so the upper half's take only levels with a third or more of their weight above about the starting slab's middle, and can jump by 1 eV or more as a level crosses that share. They are a thin slab's, which may be surface states, and aren't the bulk's ionisation energy or electron affinity.", "edges": {"r²SCAN+rVV10": {"before": {"whole_slab": [-6.65, -1.29], "upper_half": [-6.65, -1.29]}, "after": {"whole_slab": [-6.38, -3.68], "upper_half": [-6.38, -3.69]}}, "HSE06": {"before": {"whole_slab": [-7.37, -1.19], "upper_half": [-7.37, -1.19]}, "after": {"whole_slab": [-6.86, -3.48], "upper_half": [-6.86, -3.48]}}}, "rise_of_the_vacuum_level_over_the_held_atoms'_potential": {"r²SCAN+rVV10": 2.26, "RPBE": 2.21, "rev-vdW-DF2": 2.09, "HSE06": 2.28}}, "other_structures": {"others_that_r²SCAN+rVV10_relaxed_to_within_0.01_to_0.2_eV_a_cell": 2, "some_with_other_sites_or_bonds (which needn't be the next lowest)": [{"r²SCAN+rVV10_energy_above_this_one_eV_a_cell": 0.11, "added_atoms": "4 S bonded to 2 Al; 3 S bonded to 3 Al. Broken bonds of the surface's own: 3. New ones: 2."}, {"r²SCAN+rVV10_energy_above_this_one_eV_a_cell": 0.94, "added_atoms": "4 S bonded to 3 Al; 3 S bonded to 2 Al. Broken bonds of the surface's own: 12. New ones: 9."}, {"r²SCAN+rVV10_energy_above_this_one_eV_a_cell": 1.16, "added_atoms": "4 S bonded to 2 Al; 2 S bonded to 3 Al; 1 S bonded to 3 Al, with at least one of those over 0.6 Å above it. Broken bonds of the surface's own: 11. New ones: 8."}]}, "structure": {"about": "Relaxed in r²SCAN+rVV10, in Cartesian Å, and without its 63 deepest atoms.", "cell": [[12.576, 0.0, 0.0], [-6.288, 10.891, 0.0], [0.0, 0.0, 26.0]], "added": ["S 4.76 5.06 11.40", "S -4.09 10.19 11.38", "S 1.59 3.10 11.26", "S 5.03 1.57 11.22", "S 1.79 6.96 10.30", "S 8.02 2.62 9.87", "S 6.20 7.93 9.15"], "others": ["Al 2.87 1.26 10.58", "Al 2.85 4.95 10.30", "Al 5.71 3.72 9.95", "Al -4.36 9.14 9.46", "Al -0.02 7.31 9.22", "Al 0.85 2.72 9.20", "Al 5.46 0.89 9.19", "Al 9.19 4.25 9.12", "O 2.47 1.93 8.72", "O -1.27 6.27 8.64", "O 8.71 5.80 8.64", "O -3.03 8.29 8.64", "O -0.39 1.58 8.60", "O 3.16 4.58 8.59", "O -1.91 3.60 8.59", "O 6.28 4.76 8.59", "O -0.25 8.88 8.58", "O 6.99 0.29 8.56", "O -2.17 10.88 8.54", "O 5.20 2.61 8.51", "O 0.69 4.31 8.48", "O -4.78 10.48 8.42", "Al 7.11 6.17 7.89", "Al -1.84 9.30 7.77", "Al 3.58 3.07 7.74", "Al -0.84 4.80 7.73", "Al 7.99 1.48 7.73", "Al 0.09 0.15 7.64", "Al -2.75 6.81 7.53", "Al 2.73 0.48 7.38", "Al 10.94 2.22 7.37", "Al 0.79 9.78 7.31", "Al 1.90 5.12 7.29", "Al 6.19 3.68 7.15", "Al 5.38 8.25 7.05", "O 9.20 2.50 6.69", "O 11.14 0.50 6.61", "O 8.40 0.10 6.55", "O 8.21 7.19 6.54", "O 3.84 8.81 6.49", "O -2.27 5.18 6.48", "O 5.77 6.60 6.48", "O 6.73 2.06 6.48", "O -1.57 7.89 6.47", "O 0.25 5.68 6.46", "O 1.23 8.29 6.46", "O 3.86 1.66 6.45", "O 2.97 6.26 6.44", "O 2.22 3.53 6.43", "O 7.49 4.74 6.42", "O -0.72 10.30 6.42", "O -3.19 9.82 6.41", "O 6.52 9.50 6.41", "O 4.65 4.05 6.39", "O -0.59 3.27 6.39", "O 1.12 0.99 6.38", "Al 3.60 10.37 5.63", "Al -4.48 8.79 5.62", "Al 9.03 4.18 5.61", "Al -0.02 7.30 5.61", "Al 5.36 1.01 5.58", "Al 4.42 5.70 5.57", "Al 0.91 2.61 5.55", "Al 2.66 7.78 5.41", "Al 7.19 6.20 5.19", "Al -1.82 9.33 5.16", "Al -0.88 4.70 5.15", "Al 8.09 1.54 5.15", "Al 3.58 3.09 5.13", "Al 0.04 0.00 5.09"]}, "beyond_DFT": {"method": "The RPA is exact exchange and the random-phase approximation's correlation on PBEsol's orbitals, in our DFT code, as single points without spin on the r²SCAN+rVV10 structures, and rSE adds renormalised single excitations. The slabs have one shifted k-point, or 2×2 where that needed a large correction, and 10 Å or more of vacuum, and the response a cutoff of 200 eV, with our DFT code's own corrections for the mesh and that cutoff. A 2×2 mesh moved three such energies by at most 2%, and six with large corrections by 1 to 22% (about 0.02 eV at most). 400 eV moved three on Si(100) by about 1%. These values haven't been checked against measurements.", "k_mesh": "1×1", "reaction": "O(surface) + H₂S(g) → S(surface) + H₂O(g)", "mean_from_the_starting_surface_eV": {"RPA": 0.71, "RPA+rSE": 0.81}}, "run_times": ["r²SCAN+rVV10 relaxation of the starting surface in our DFT code, with other functionals' single points (140 atoms): 652 s on 16 vCPUs (AMD EPYC).", "r²SCAN+rVV10 relaxations of a gas in our DFT code, with other functionals' single points, 4 runs (2 to 3 atoms): 143 to 800 s each on 8 vCPUs (AMD EPYC).", "relaxations with the treatment undone, on the learned potential PET-MAD-S (1.6): 106 s on 16 vCPUs (Intel Xeon 6975P-C).", "HSE06 single points in our DFT code, from r²SCAN+rVV10's states (140 atoms): 32 s on one H200.", "basin hopping on the learned potentials PET-MAD-XS and PET-MAD-S (1.6), 4 runs (140 atoms): 2,106 to 3,118 s each on 16 vCPUs (AMD EPYC, Intel Xeon).", "random changes to structures, with no calculation: 10 s on 4 vCPUs (Intel Xeon).", "relaxations with a learned potential, and not DFT, 2 runs (140 atoms): 5 to 11 s each on one shared H100.", "r²SCAN+rVV10 relaxations of a coverage's candidates in our DFT code, with other functionals' single points, 2 runs (140 atoms): 1,166 to 2,052 s each on 16 vCPUs (AMD EPYC, Intel Xeon 6975P-C).", "HSE06 single points in our DFT code, from r²SCAN+rVV10's states (140 atoms): 41 s on one H100.", "the RPA on PBEsol's orbitals, in our DFT code, 3 runs (3 to 140 atoms): 13 to 61 s each on one H100.", "the RPA on PBEsol's orbitals, in our DFT code (140 atoms): 51 s on one H200."]}